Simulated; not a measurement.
{"molecule": "As(SH)3", "what": "The cross section and rate for the ionisation of tris(sulfanyl)arsine by electrons, with its polarisability, in the gas", "formula": "H3AsS3", "ligands": {"SH": "sulfanyl"}, "about": "Each species is calculated as one molecule in vacuum, in its lowest form found. Molecules are chosen to fill series, and some have never been made.", "series": ["The ions of M(SH)3, in the gas", "The ions of AsX3, in the gas", "The ions of AsH₃₋ₙ(SH)ₙ, in the gas", "The ions of AsCl₃₋ₙ(SH)ₙ, in the gas", "The ions of As(SH)ₙ, in the gas"], "method": {"structure": "The lowest form found of the neutral, a singlet, from starts that the learned potential OrbMol-v2 proposed. It was relaxed in ωB97X-D3(BJ), in PySCF.", "cross_section": "The binary-encounter-Bethe (BEB) model of Kim and Rudd (Phys. Rev. A 50, 3954), a formula with no fitted constant, on the binding and kinetic energies of Hartree–Fock orbitals from PySCF 2.15.1. Those are in def2-TZVP. The level with the largest share (94%) of the orbital that ωB97X-D3(BJ)'s ion lacks is moved to ωB97M-V's vertical ionisation energy, as is any that lies above that, and the others keep Hartree–Fock's energies, which are often too deep. The rates depend strongly on those levels, so they're rougher than the peak. It's the total over all the ions that a collision gives, but leaves out excitation followed by autoionisation. Orbitals of like energies are listed together. Atoms beyond Ne have that basis uncontracted, and SBKJC core potentials, after Huo and Kim (Chem. Phys. Lett. 319, 576). Ionisation from those cores is left out.", "on_G₀W₀'s_levels": "The same sum, on ωB97X-D3(BJ)'s orbitals in that basis, with their binding energies from PySCF's G₀W₀ (density-fitted, by analytic continuation), and with no level moved. Each estimates a band of the photoelectron spectrum, without spin–orbit coupling, though beyond about 20 eV a real band often breaks up into satellites. Levels that DFT puts deeper than 40 eV only keep DFT's energies, and are marked so. A level's make-up is Löwdin's, in the free atoms' orbitals.", "dipole_and_polarisability": "ωB97M-V without its VV10 term, in PySCF, with all electrons in x2c-TZVPPall and diffuse functions. The polarisability is the electronic part alone, from the dipole in small static fields."}, "checks_against_measurements": ["On 13 measured peak cross sections of main-group molecules (etchants, CO2 and halides of Si, Ga, Ge and Sn), BEB on Hartree–Fock's levels is off by a mean of 1.54 Å² (20.6%), and it misses the limits that were set beforehand (20% in values, 50% in their differences, and 85% of those with the right sign). Its mean signed error is -9.8%, and its largest is 3.71 Å². Its differences between related molecules are 38% off, and 10 of the 11 that are clearly not zero have the right sign. On those 13, BEB on G₀W₀'s levels is off by 22.7%, and misses the limits too. On 7 more (alcohols, oxides of nitrogen and C2H2), which are too few to judge, the two are off by 12.5% and 20.6%, or 16.1% and 19.5% with a rough value for SiMe4.", "The rates, and the cross sections away from the peak, aren't checked.", "On 240 measured photoelectron bands up to 20 eV, of 50 small closed-shell molecules with no metal (matched in order), G₀W₀ is off by a mean of 0.24 eV (1.6%) and at most 1.0 eV, which passes the limit of 3% that was set beforehand. On 58 measured first bands of closed shells, many with heavy atoms, G₀W₀ is off by a mean of 0.15 eV (1.3%) and at most 0.5 eV, which passes the limit of 3% that was set beforehand. Radicals' aren't checked.", "On 16 measured polarisabilities (of hydrides, halides, three metallocenes and OsO4), ωB97M-V is off by a mean of 0.31 Å³ (3.6%), which passes the limit of 6% that was set beforehand, as do its trends. It had no case like this one, so this counts as unchecked."], "vertical_ionisation_energy_eV": {"ωB97M-V": 9.0, "PBE0-D3(BJ)": 8.76, "r²SCAN-D4": 8.61, "B2GP-PLYP-D3(BJ)": 8.88, "CCSD(T)": 9.02}, "Hartree–Fock_orbitals_[binding_eV,kinetic_eV,electrons]": [[9.3, 18.8, 2, "moved to the ionisation energy"], [10.6, 18.7, 4], [11.1, 17.9, 2], [12.8, 17.6, 4], [15.2, 18.3, 4], [15.4, 15.9, 2], [20.5, 14.4, 2], [26.2, 12.1, 4], [28.3, 9.1, 2]], "BEB_cross_section_Å²": {"10 eV": 0.23, "12 eV": 1.26, "15 eV": 3.54, "20 eV": 7.47, "30 eV": 12.2, "50 eV": 15.4, "70 eV": 15.5, "100 eV": 14.4, "200 eV": 10.7, "500 eV": 5.93, "1000 eV": 3.51}, "its_peak": {"eV": 60, "Å²": 15.6}, "BEB_rate_coefficient_for_Maxwellian_electrons_m³_per_s": {"kT = 2 eV": {"value": 6.4e-16, "with_the_methods'_highest_and_lowest_ionisation_energies": [6.3e-16, 7.3e-16]}, "kT = 3 eV": {"value": 4.7e-15, "with_the_methods'_highest_and_lowest_ionisation_energies": [4.7e-15, 5.1e-15]}, "kT = 5 eV": {"value": 2.7e-14, "with_the_methods'_highest_and_lowest_ionisation_energies": [2.7e-14, 2.9e-14]}, "kT = 10 eV": {"value": 1.3e-13, "with_the_methods'_highest_and_lowest_ionisation_energies": [1.3e-13, 1.3e-13]}}, "on_G₀W₀'s_levels": {"G₀W₀_levels_[binding_eV,kinetic_eV,electrons,make-up]": [[9.1, 19.4, 2, "75% S 3p"], [10.0, 18.9, 4, "97% S 3p"], [10.6, 18.1, 2, "62% S 3p, 24% As 4p"], [12.2, 17.8, 4, "68% S 3p"], [14.3, 18.2, 4, "56% S 3p, 24% H 1s"], [14.5, 15.8, 2, "52% S 3p"], [18.5, 14.7, 2, "40% As 4s, 25% S 3p"], [22.5, 12.2, 4, "71% S 3s"], [24.2, 9.0, 2, "51% S 3s, 28% As 4s"]], "BEB_cross_section_Å²": {"10 eV": 0.203, "12 eV": 1.56, "15 eV": 4.28, "20 eV": 8.58, "30 eV": 13.8, "50 eV": 17.0, "70 eV": 17.0, "100 eV": 15.7, "200 eV": 11.6, "500 eV": 6.39, "1000 eV": 3.77}, "its_peak": {"eV": 58, "Å²": 17.2}, "BEB_rate_coefficient_for_Maxwellian_electrons_m³_per_s": {"kT = 2 eV": 7.7e-16, "kT = 3 eV": 5.6e-15, "kT = 5 eV": 3.2e-14, "kT = 10 eV": 1.4e-13}, "agreement": "Its first level, at 9.08 eV, is 1% above ωB97M-V's vertical ionisation energy. Its peak is 10% above that on Hartree–Fock's levels, and its rate at kT = 3 eV is 19% above theirs."}, "in_ωB97M-V": {"dipole_moment_D": 2.21, "mean_polarisability_Å³": 14.8}, "atoms_in_ωB97X-D3(BJ)_Å": "As 0.000 0.000 0.000; S 0.008 -0.113 -2.223; H -0.682 -1.263 -2.266; S 0.773 2.084 0.133; H -0.450 2.635 0.183; S 1.967 -0.999 0.294; H 1.811 -1.127 1.620", "run_times": ["ωB97X-D3(BJ) relaxations of a neutral species, with its vibrations, and its single points in four functionals and with spin–orbit coupling, and its ions at that structure, its Hartree–Fock orbitals and its dipole in small fields, in PySCF (7 atoms): 370 s on 4 vCPUs (AMD EPYC).", "ωB97X-D3(BJ) single points of a neutral and its cation, with the neutral's Hartree–Fock orbitals and G0W0 levels, in PySCF (7 atoms): 63 s on 4 vCPUs (AMD EPYC)."]}